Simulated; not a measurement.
{"formula": "C8H6BrN3O", "space_group": "P-1", "property": "electric field gradients and quadrupole couplings", "method": {"name": "r²SCAN+rVV10", "program": "dft", "known_error": "In our tests on 74 crystals, 83 quadrupole couplings of various elements lay typically 10% from the measured ones, and within 25% four times in five, though small ones can be far off."}, "notes": ["The gradients are for atoms at rest. Vzz is the tensor's principal value of largest size. A coupling is the size of eQVzz/h, for the isotope's tabulated quadrupole moment Q (Stone, IAEA, INDC(NDS)-0833, 2021). A site's number counts its element's sites in the structure's order.", "Our tests had no ²H, and no ¹⁴N in a molecule. Where water or a CH₃, NH₃ or NH₄ group turns, a measured coupling is an average, and can be far smaller.", "The remaining notes are on the crystal's structure and ground state.", "In a crystal of molecules, the gap in r²SCAN+rVV10 was typically 35 to 45% narrower than by G₀W₀ in our tests."], "caution": "Some of these results are doubtful; see the notes after them.", "values": {"sites": {"C1": {"Vzz_1e21_V_per_m2": 2.77, "asymmetry": 0.36}, "C2": {"Vzz_1e21_V_per_m2": 2.61, "asymmetry": 0.22}, "C3": {"Vzz_1e21_V_per_m2": 2.14, "asymmetry": 0.45}, "C4": {"Vzz_1e21_V_per_m2": 2.12, "asymmetry": 0.51}, "C5": {"Vzz_1e21_V_per_m2": 3.45, "asymmetry": 0.06}, "C6": {"Vzz_1e21_V_per_m2": 3.58, "asymmetry": 0.13}, "C7": {"Vzz_1e21_V_per_m2": 3.53, "asymmetry": 0.08}, "C8": {"Vzz_1e21_V_per_m2": 3.27, "asymmetry": 0.02}, "C9": {"Vzz_1e21_V_per_m2": 4.89, "asymmetry": 0.13}, "C10": {"Vzz_1e21_V_per_m2": 3.32, "asymmetry": 0.04}, "C11": {"Vzz_1e21_V_per_m2": -3.82, "asymmetry": 0.52}, "C12": {"Vzz_1e21_V_per_m2": 4.78, "asymmetry": 0.11}, "C13": {"Vzz_1e21_V_per_m2": -3.67, "asymmetry": 0.33}, "C14": {"Vzz_1e21_V_per_m2": 2.7, "asymmetry": 0.31}, "C15": {"Vzz_1e21_V_per_m2": 2.73, "asymmetry": 0.27}, "C16": {"Vzz_1e21_V_per_m2": 3.34, "asymmetry": 0.2}, "H1": {"Vzz_1e21_V_per_m2": 2.71, "asymmetry": 0.1, "isotope": "2H", "quadrupole_coupling_size_MHz": 0.187, "highest_NQR_line_MHz": 0.145}, "H2": {"Vzz_1e21_V_per_m2": 2.89, "asymmetry": 0.07, "isotope": "2H", "quadrupole_coupling_size_MHz": 0.2, "highest_NQR_line_MHz": 0.153}, "H3": {"Vzz_1e21_V_per_m2": 2.77, "asymmetry": 0.06, "isotope": "2H", "quadrupole_coupling_size_MHz": 0.191, "highest_NQR_line_MHz": 0.146}, "H4": {"Vzz_1e21_V_per_m2": 2.52, "asymmetry": 0.08, "isotope": "2H", "quadrupole_coupling_size_MHz": 0.174, "highest_NQR_line_MHz": 0.134}, "H5": {"Vzz_1e21_V_per_m2": 2.85, "asymmetry": 0.07, "isotope": "2H", "quadrupole_coupling_size_MHz": 0.197, "highest_NQR_line_MHz": 0.151}, "H6": {"Vzz_1e21_V_per_m2": 2.79, "asymmetry": 0.07, "isotope": "2H", "quadrupole_coupling_size_MHz": 0.193, "highest_NQR_line_MHz": 0.148}, "H7": {"Vzz_1e21_V_per_m2": 2.83, "asymmetry": 0.03, "isotope": "2H", "quadrupole_coupling_size_MHz": 0.196, "highest_NQR_line_MHz": 0.148}, "H8": {"Vzz_1e21_V_per_m2": 2.84, "asymmetry": 0.04, "isotope": "2H", "quadrupole_coupling_size_MHz": 0.196, "highest_NQR_line_MHz": 0.149}, "H9": {"Vzz_1e21_V_per_m2": 2.76, "asymmetry": 0.09, "isotope": "2H", "quadrupole_coupling_size_MHz": 0.19, "highest_NQR_line_MHz": 0.147}, "H10": {"Vzz_1e21_V_per_m2": 2.82, "asymmetry": 0.07, "isotope": "2H", "quadrupole_coupling_size_MHz": 0.195, "highest_NQR_line_MHz": 0.15}, "H11": {"Vzz_1e21_V_per_m2": 2.54, "asymmetry": 0.07, "isotope": "2H", "quadrupole_coupling_size_MHz": 0.175, "highest_NQR_line_MHz": 0.135}, "H12": {"Vzz_1e21_V_per_m2": 2.84, "asymmetry": 0.07, "isotope": "2H", "quadrupole_coupling_size_MHz": 0.196, "highest_NQR_line_MHz": 0.15}, "O1": {"Vzz_1e21_V_per_m2": -17.6, "asymmetry": 0.26, "isotope": "17O", "quadrupole_coupling_size_MHz": 10.9, "highest_NQR_line_MHz": 3.23}, "O2": {"Vzz_1e21_V_per_m2": -17.7, "asymmetry": 0.29, "isotope": "17O", "quadrupole_coupling_size_MHz": 10.9, "highest_NQR_line_MHz": 3.23}, "N1": {"Vzz_1e21_V_per_m2": 10.0, "asymmetry": 0.46, "isotope": "14N", "quadrupole_coupling_size_MHz": 4.96, "highest_NQR_line_MHz": 4.29}, "N2": {"Vzz_1e21_V_per_m2": 1.57, "asymmetry": 0.91, "isotope": "14N", "quadrupole_coupling_size_MHz": 0.778, "highest_NQR_line_MHz": 0.761}, "N3": {"Vzz_1e21_V_per_m2": 1.5, "asymmetry": 0.93, "isotope": "14N", "quadrupole_coupling_size_MHz": 0.742, "highest_NQR_line_MHz": 0.729}, "N4": {"Vzz_1e21_V_per_m2": 9.99, "asymmetry": 0.5, "isotope": "14N", "quadrupole_coupling_size_MHz": 4.93, "highest_NQR_line_MHz": 4.31}, "N5": {"Vzz_1e21_V_per_m2": 4.67, "asymmetry": 0.52, "isotope": "14N", "quadrupole_coupling_size_MHz": 2.31, "highest_NQR_line_MHz": 2.03}, "N6": {"Vzz_1e21_V_per_m2": 4.56, "asymmetry": 0.5, "isotope": "14N", "quadrupole_coupling_size_MHz": 2.25, "highest_NQR_line_MHz": 1.97}, "Br1": {"Vzz_1e21_V_per_m2": 72.8, "asymmetry": 0.12, "Vzz_axis": "towards a neighbouring C", "isotope": "79Br", "quadrupole_coupling_size_MHz": 544, "highest_NQR_line_MHz": 272}, "Br2": {"Vzz_1e21_V_per_m2": 74.1, "asymmetry": 0.11, "Vzz_axis": "towards a neighbouring C", "isotope": "79Br", "quadrupole_coupling_size_MHz": 553, "highest_NQR_line_MHz": 277}}}, "structure": {"cell": {"a": 9.044, "b": 10.44, "c": 10.116, "alpha": 92.92, "beta": 107.93, "gamma": 111.14}, "sites": [["C", "2i", 0.0187, 0.4267, 0.2852], ["C", "2i", 0.0202, 0.3133, 0.962], ["C", "2i", 0.0234, 0.9153, 0.146], ["C", "2i", 0.0636, 0.657, 0.3905], ["C", "2i", 0.0882, 0.82, 0.1132], ["C", "2i", 0.1144, 0.8979, 0.512], ["C", "2i", 0.127, 0.561, 0.3565], ["C", "2i", 0.1114, 0.3842, 0.6461], ["C", "2i", 0.1338, 0.0593, 0.2231], ["C", "2i", 0.1523, 0.1252, 0.8971], ["C", "2i", 0.1546, 0.61, 0.752], ["C", "2i", 0.1852, 0.8007, 0.462], ["C", "2i", 0.1935, 0.3503, 1.0042], ["C", "2i", 0.222, 0.5181, 0.7182], ["C", "2i", 0.2617, 0.2576, 0.9722], ["C", "2i", 0.324, 0.1055, 0.2639], ["H", "2i", 0.0063, 0.898, 0.4262], ["H", "2i", 0.0312, 0.6137, 0.0128], ["H", "2i", 0.0674, 0.3515, 0.2603], ["H", "2i", 0.0669, 0.8589, 0.596], ["H", "2i", 0.1649, 0.3135, 0.619], ["H", "2i", 0.2233, 0.8472, 0.1466], ["H", "2i", 0.201, 0.0496, 0.8722], ["H", "2i", 0.2626, 0.5931, 0.386], ["H", "2i", 0.3562, 0.0822, 0.1728], ["H", "2i", 0.3573, 0.5504, 0.7457], ["H", "2i", 0.3679, 0.0468, 0.3432], ["H", "2i", 0.3975, 0.2887, 0.0068], ["O", "2i", 0.0751, 0.1394, 0.2557], ["O", "2i", 0.3358, 0.8413, 0.4811], ["N", "2i", 0.2348, 0.0433, 0.5569], ["N", "2i", 0.3618, 0.0733, 0.6617], ["N", "2i", 0.4047, 0.3013, 0.4244], ["N", "2i", 0.4143, 0.2555, 0.315], ["N", "2i", 0.4106, 0.3591, 0.5253], ["N", "2i", 0.4825, 0.12, 0.7577], ["Br", "2i", 0.3048, 0.7934, 0.8525], ["Br", "2i", 0.3414, 0.5311, 0.1086]], "relaxed_in": "r²SCAN+rVV10", "starting_structure": "a measured one from the Crystallography Open Database"}, "ground_state": {"method": "r²SCAN+rVV10", "program": "dft", "energy_above_hull_meV_per_atom": 409, "magnetic_order": "none"}, "notes_on_the_results": {"notes": ["By Löwdin's projections, Br1's p orbital along the axis of Vzz holds 1.22 electrons, and the two across it 1.94 each on average; Br2's p orbital along the axis of Vzz holds 1.19 electrons, and the two across it 1.93 each on average. These counts move charge from anions to cations, so they compare only between sites with like neighbours, and to about 0.03 electron. In our tests such counts followed large changes of a gradient, but not always those of about 10%.", "Where the asymmetry is near 1, Vzz's sign and axis say little.", "The remaining notes are on the crystal's structure and ground state.", "Its volume ends 9% smaller and its cell's c ends 6% shorter than in the measured structure from which it began. The calculation leaves out thermal and zero-point expansion."]}, "run_times": {"this_property": ["r²SCAN+rVV10 single point with electric field gradients (76 atoms, 48 k-points): 62 s on 16 vCPUs (Intel Xeon).", "r²SCAN+rVV10 single point (76 atoms, 48 k-points): 78 s on 16 vCPUs (Intel Xeon).", "Together these used 37 vCPU-minutes."]}}